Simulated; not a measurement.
{"material": "amorphous Sc₀.₈La₀.₂O₁.₀₉N₀.₂₇ on GaN", "family": "amorphous insulators on GaN and silicon carbide", "design": {"channel": "GaN", "host": "Sc", "guest": "La", "share": 0.2, "nitrogen": 0.2}, "what": "one cell of amorphous Sc₀.₈La₀.₂O₁.₀₉N₀.₂₇", "formula": "La9Sc35N12O48", "method": "Quenched from the melt with the learned potential PET-MAD, which also gave the vibrations, and relaxed with its cell in r²SCAN (our DFT code). The gap with vibrations is from one snapshot, so its difference from the gap at rest is noisy. A gap is at Γ. It passes over one filled level for every 20 anions, and up to as many empty ones that are spread over fewer than ten atoms. The optical permittivity is from r²SCAN in VASP.", "check_against_measurements": {"summary": "Barriers for holes were compared with 18 photoemission values from three groups, mostly of simple oxides on GaN. A change of insulator within one group's values was 0.63 eV off, against 1.03 eV for predicting no change, but among the metal oxides alone it was hardly better than predicting no change. Barriers for electrons failed the same check (1.6 eV off, no better than no change), and oxynitrides, the interface's own dipole and the other properties are unchecked.", "properties": {"barrier for holes": {"bar": "missed, with an error in a change of 0.63 eV, where 0.5 was allowed and predicting no change gives 1.03", "least_change_taken_as_resolved": "0.65 eV"}}, "failed": {"barrier for electrons": "an error in a change of 1.63 eV, against a bar of 0.50 and 1.60 for predicting no change"}}, "known_limit": "Against 12 measured cases on GaN and SiC, ten of this method's conduction edges were within about 0.8 eV, as often high as low. MgO's was about 3 eV too low, and that of an oxide of Al and Ti 1.5 eV too high. So a change in the barrier for electrons between insulators was no better than predicting none.", "caveats": ["By our own rule, a cell is partly crystallised if its cations' strongest Bragg peak is over half a perfect crystal's. Glassy ones have 0.15 to 0.4 of it, and some lie between.", "The hybrid's gaps of these glasses can miss those of real films by about 2 eV either way. Silica's is 9.9 eV against a measured 8.9 (Afanas'ev and Stesmans, 2000), and MgO's barriers on GaN are 2.3 eV for holes and 0.1 for electrons, against a measured 1.2 and 2.8 (Supardan and colleagues, 2019)."], "quench_ps": 13.8, "partly_crystallised": false, "gap_ev": {"r2scan": 3.049, "hse06": 3.909, "dielectric_dependent_pbe0": 4.311, "dielectric_dependent_pbe0_with_vibrations": 4.239}, "cations": {"La": {"anions_around": 6.444, "median_bond_angstrom": 2.47}, "Sc": {"anions_around": 5.571, "median_bond_angstrom": 2.117}}, "largest_force_left_ev_angstrom": 0.034, "structure_from_learned_potential": {"lattice_angstrom": [[11.371, 0.0, 0.0], [0.0, 11.371, 0.0], [0.0, 0.0, 11.371]], "sites_fractional": [["O", 0.8162, 0.1367, 0.9485], ["La", 0.3858, 0.8854, 0.1264], ["Sc", 0.0925, 0.3157, 0.731], ["O", 0.0904, 0.9023, 0.3972], ["La", 0.4401, 0.6633, 0.8731], ["Sc", 0.092, 0.8002, 0.2487], ["O", 0.039, 0.4601, 0.6324], ["La", 0.9448, 0.2298, 0.5066], ["O", 0.9181, 0.8881, 0.1679], ["O", 0.3574, 0.3175, 0.3887], ["Sc", 0.9151, 0.287, 0.976], ["O", 0.964, 0.3971, 0.3715], ["N", 0.9753, 0.9278, 0.9037], ["O", 0.5532, 0.7979, 0.7532], ["Sc", 0.4359, 0.7714, 0.6119], ["Sc", 0.0517, 0.5513, 0.4457], ["O", 0.8171, 0.8837, 0.6675], ["O", 0.185, 0.0498, 0.9312], ["Sc", 0.8692, 0.0076, 0.3238], ["O", 0.4006, 0.8731, 0.9245], ["O", 0.6944, 0.6124, 0.3109], ["Sc", 0.709, 0.97, 0.5465], ["O", 0.3292, 0.4865, 0.7002], ["Sc", 0.2696, 0.4187, 0.2789], ["N", 0.6608, 0.0767, 0.771], ["O", 0.3801, 0.3872, 0.9709], ["O", 0.0557, 0.3636, 0.8963], ["O", 0.8196, 0.0802, 0.4788], ["O", 0.5723, 0.2903, 0.2539], ["O", 0.8993, 0.3874, 0.1277], ["Sc", 0.1765, 0.8581, 0.5519], ["Sc", 0.4558, 0.9577, 0.4181], ["Sc", 0.5633, 0.6539, 0.1832], ["O", 0.2562, 0.7299, 0.2348], ["O", 0.5706, 0.9956, 0.04], ["N", 0.9939, 0.1439, 0.3284], ["O", 0.9704, 0.1902, 0.7308], ["Sc", 0.5801, 0.1264, 0.1692], ["O", 0.2502, 0.6173, 0.9193], ["Sc", 0.5533, 0.9511, 0.8579], ["Sc", 0.5023, 0.3866, 0.1036], ["O", 0.7341, 0.0554, 0.2136], ["O", 0.4162, 0.0411, 0.7392], ["O", 0.4852, 0.6275, 0.5146], ["O", 0.5679, 0.2381, 0.0293], ["Sc", 0.2534, 0.6146, 0.0914], ["La", 0.1545, 0.62, 0.7448], ["O", 0.4318, 0.6907, 0.0678], ["Sc", 0.0194, 0.286, 0.2274], ["Sc", 0.3525, 0.664, 0.3718], ["La", 0.8517, 0.4923, 0.7121], ["O", 0.4046, 0.515, 0.2161], ["Sc", 0.6717, 0.2273, 0.8893], ["Sc", 0.9433, 0.755, 0.9697], ["N", 0.8879, 0.6424, 0.837], ["Sc", 0.2864, 0.9309, 0.8041], ["O", 0.0278, 0.182, 0.0693], ["O", 0.2431, 0.2442, 0.791], ["Sc", 0.2853, 0.3865, 0.5373], ["Sc", 0.7274, 0.7384, 0.7619], ["N", 0.6617, 0.3578, 0.4864], ["N", 0.1671, 0.9937, 0.6738], ["O", 0.6769, 0.7857, 0.144], ["N", 0.2863, 0.7729, 0.7104], ["Sc", 0.9947, 0.5556, 0.1552], ["Sc", 0.6403, 0.7192, 0.4447], ["O", 0.5643, 0.8632, 0.524], ["O", 0.7861, 0.3801, 0.8906], ["La", 0.7427, 0.4154, 0.3042], ["O", 0.1604, 0.2571, 0.5615], ["O", 0.0574, 0.7096, 0.5685], ["Sc", 0.8176, 0.9993, 0.8229], ["La", 0.1962, 0.0827, 0.327], ["Sc", 0.389, 0.3472, 0.7893], ["La", 0.5739, 0.4736, 0.6209], ["Sc", 0.7328, 0.932, 0.0793], ["Sc", 0.7539, 0.5394, 0.9688], ["O", 0.198, 0.2601, 0.2168], ["O", 0.6302, 0.5027, 0.0944], ["N", 0.4155, 0.2761, 0.6073], ["Sc", 0.0651, 0.0516, 0.7991], ["Sc", 0.8221, 0.7379, 0.2515], ["O", 0.3314, 0.814, 0.4687], ["N", 0.9801, 0.6542, 0.308], ["Sc", 0.5173, 0.2551, 0.428], ["N", 0.2261, 0.525, 0.4212], ["N", 0.7553, 0.6454, 0.5927], ["O", 0.8517, 0.6387, 0.0842], ["O", 0.1773, 0.949, 0.1639], ["La", 0.2111, 0.2638, 0.0028], ["Sc", 0.0495, 0.0039, 0.0529], ["O", 0.7269, 0.8704, 0.9038], ["O", 0.4445, 0.0411, 0.2597], ["O", 0.5664, 0.3151, 0.7749], ["Sc", 0.8868, 0.7675, 0.5434], ["O", 0.1546, 0.4743, 0.1444], ["O", 0.0801, 0.6992, 0.0758], ["Sc", 0.2811, 0.1342, 0.6283], ["Sc", 0.5394, 0.1563, 0.667], ["O", 0.6465, 0.5857, 0.832], ["O", 0.5662, 0.0908, 0.4973], ["O", 0.3188, 0.0444, 0.482], ["O", 0.4949, 0.7634, 0.307], ["N", 0.7864, 0.8415, 0.4091]]}, "structure_after_r2scan": {"lattice_angstrom": [[11.492, -0.55, 0.111], [-0.55, 10.991, 0.049], [0.111, 0.049, 11.465]], "sites_fractional": [["O", 0.8098, 0.1359, 0.937], ["La", 0.3638, 0.9318, 0.1006], ["Sc", 0.104, 0.2994, 0.7253], ["O", 0.0673, 0.8813, 0.4337], ["La", 0.4506, 0.6557, 0.9005], ["Sc", 0.0808, 0.809, 0.274], ["O", 0.0245, 0.4209, 0.6127], ["La", 0.956, 0.2212, 0.5044], ["O", 0.9336, 0.8936, 0.1816], ["O", 0.3432, 0.3011, 0.3841], ["Sc", 0.9144, 0.2904, 0.9649], ["O", 0.9592, 0.3886, 0.3669], ["N", 0.964, 0.9454, 0.9289], ["O", 0.5598, 0.7809, 0.7462], ["Sc", 0.4364, 0.7548, 0.6193], ["Sc", 0.0515, 0.5392, 0.452], ["O", 0.8326, 0.8891, 0.6504], ["O", 0.2124, 0.9828, 0.9538], ["Sc", 0.8552, 0.0146, 0.3111], ["O", 0.4298, 0.8721, 0.9179], ["O", 0.6705, 0.618, 0.297], ["Sc", 0.7089, 0.9778, 0.5529], ["O", 0.2668, 0.4291, 0.7198], ["Sc", 0.2673, 0.418, 0.283], ["N", 0.6851, 0.0754, 0.7253], ["O", 0.3998, 0.364, 0.9684], ["O", 0.048, 0.3876, 0.8682], ["O", 0.8028, 0.0972, 0.4566], ["O", 0.5775, 0.3098, 0.264], ["O", 0.9026, 0.3822, 0.1186], ["Sc", 0.1717, 0.8348, 0.5639], ["Sc", 0.4595, 0.9474, 0.411], ["Sc", 0.552, 0.6889, 0.1788], ["O", 0.2347, 0.7329, 0.2634], ["O", 0.5908, 0.0514, 0.0024], ["N", 0.0036, 0.1383, 0.3216], ["O", 0.9834, 0.1521, 0.7407], ["Sc", 0.6016, 0.1513, 0.1656], ["O", 0.2548, 0.5665, 0.9482], ["Sc", 0.5721, 0.9499, 0.8307], ["Sc", 0.5064, 0.4051, 0.1073], ["O", 0.7502, 0.0802, 0.1901], ["O", 0.4281, 0.0378, 0.7304], ["O", 0.4732, 0.61, 0.5206], ["O", 0.6204, 0.2943, 0.0469], ["Sc", 0.2364, 0.6381, 0.1101], ["La", 0.1486, 0.595, 0.7735], ["O", 0.4047, 0.7259, 0.0871], ["Sc", 0.0182, 0.2845, 0.2158], ["Sc", 0.3469, 0.6649, 0.378], ["La", 0.8608, 0.4971, 0.7033], ["O", 0.4001, 0.5226, 0.2152], ["Sc", 0.6648, 0.2218, 0.8973], ["Sc", 0.9399, 0.7601, 0.9739], ["N", 0.8784, 0.6497, 0.8401], ["Sc", 0.3031, 0.9105, 0.8112], ["O", 0.0343, 0.1912, 0.0475], ["O", 0.2258, 0.2031, 0.8105], ["Sc", 0.2864, 0.3776, 0.5395], ["Sc", 0.736, 0.742, 0.7508], ["N", 0.6538, 0.351, 0.5047], ["N", 0.1759, 0.9623, 0.6938], ["O", 0.684, 0.8159, 0.1315], ["N", 0.2984, 0.7373, 0.7379], ["Sc", 0.9782, 0.5576, 0.1619], ["Sc", 0.6364, 0.7199, 0.4424], ["O", 0.5638, 0.8614, 0.5258], ["O", 0.7901, 0.3796, 0.8767], ["La", 0.749, 0.4304, 0.3405], ["O", 0.1671, 0.2273, 0.5609], ["O", 0.0457, 0.6786, 0.583], ["Sc", 0.8431, 0.0204, 0.7944], ["La", 0.2059, 0.1081, 0.34], ["Sc", 0.3814, 0.3094, 0.7898], ["La", 0.5785, 0.4789, 0.6342], ["Sc", 0.7464, 0.9696, 0.0422], ["Sc", 0.7435, 0.5371, 0.9563], ["O", 0.1987, 0.2662, 0.198], ["O", 0.5883, 0.5594, 0.0504], ["N", 0.4142, 0.276, 0.6086], ["Sc", 0.0999, 0.0433, 0.828], ["Sc", 0.8113, 0.7454, 0.2392], ["O", 0.3276, 0.7995, 0.4895], ["N", 0.956, 0.6507, 0.3179], ["Sc", 0.506, 0.2515, 0.4239], ["N", 0.2226, 0.5133, 0.4285], ["N", 0.7535, 0.6411, 0.5792], ["O", 0.8421, 0.6354, 0.086], ["O", 0.178, 0.9623, 0.1929], ["La", 0.2027, 0.3489, 0.0016], ["Sc", 0.0557, 0.0096, 0.076], ["O", 0.7263, 0.8825, 0.8817], ["O", 0.4596, 0.0519, 0.2508], ["O", 0.5603, 0.2971, 0.7835], ["Sc", 0.8965, 0.7751, 0.515], ["O", 0.1383, 0.4816, 0.1662], ["O", 0.0778, 0.7038, 0.0726], ["Sc", 0.2899, 0.1078, 0.6261], ["Sc", 0.5587, 0.1679, 0.6515], ["O", 0.647, 0.5759, 0.8164], ["O", 0.5607, 0.092, 0.4858], ["O", 0.3209, 0.0298, 0.4777], ["O", 0.4936, 0.7771, 0.3202], ["N", 0.7822, 0.8445, 0.3984]]}, "run_times": ["r²SCAN and HSE06 on the channel's crystal in our DFT code (4 atoms): 11 s on 16 vCPUs (Intel Xeon).", "melt, quench and vibrations of the glass with PET-MAD, 6 runs (104 atoms): 1,725 to 2,470 s each on 4 vCPUs (AMD EPYC).", "r²SCAN relaxation of the glass in our DFT code, 6 runs (104 atoms): 177 to 760 s each on 16 vCPUs (Intel Xeon).", "levels of the glass in our DFT code, once with HSE06 and twice with dielectric-dependent PBE0, 6 runs (104 atoms): 423 to 612 s each on 16 vCPUs (Intel Xeon).", "melt and quench of the insulator on the channel with PET-MAD, 10 runs (285 atoms): 744 to 4,733 s each on 16 vCPUs (AMD EPYC, Intel Xeon).", "r²SCAN relaxation of the stack in our DFT code, 10 runs (375 atoms): 665 to 1,162 s each on 16 vCPUs (Intel Xeon)."]}